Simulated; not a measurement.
{"title": "Diffusion of Ca through Mo₂C, by Mo vacancies", "series": ["Ca in conducting carbides, on a metal's site", "Guests in Mo₂C, on the Mo site"], "method": "Plane-wave PAW DFT in our DFT code, in a neutral periodic cell of the ideal crystal, of fixed size, at 0 K, with no zero-point energy or spin–orbit coupling. The learned potential PET-OMat-S 1.0 proposed starting structures, and gives none of the values. r²SCAN relaxed them with quicker settings: a 2×2×2 k-mesh, a smearing of 0.2 eV, coarser grids, larger cores for a host's late metals, and plane waves that fade out around 390 eV. r²SCAN's energies are single points at those structures, on a 6×6×5 mesh (interpolated from a coarser one) with that cutoff at 450 eV and a search for lower electronic and magnetic states, and are extrapolated from a smearing of 0.1 eV to none. PBEsol, RPBE and optB86b-vdW gave single points on the coarse mesh, with spin only where r²SCAN has moments and with those structures stretched to each one's own lattice, and take r²SCAN's correction for the mesh.", "search": "The potential found 52 forms and tried 155 paths between them. r²SCAN then made 30 relaxations, screened the saddles that could matter by single points, and made 25 climbing-image elastic bands, from bent starts. No saddle's vibrations were calculated. The search allows one vacancy, within 5.6 Å of the guest, and at most one host atom on a wrong site, so it leaves out clusters of vacancies. This is diffusion through the perfect lattice, while in a real film grain boundaries are often much faster.", "definitions": "The migration barrier is the highest saddle of the lowest path found on which the guest can travel without end, over the defect's lowest form. The pair has to travel as a whole, so the vacancy must also get round the guest, or leave it and come back. A binding energy is positive where the two attract. The activation energies are the highest saddle over the lone guest on its site, with and without the cost of making the vacancy, and hold at low temperature while few guests are paired. But where a vacancy costs less than the binding energy, most guests on these sites are paired in equilibrium, so the one with equilibrium vacancies counts from the pair, and equals the migration barrier. Clusters aren't allowed for. A guest that prefers another sort of site has to pay that difference too. A removed host atom goes to a reservoir at either of two limits. Each is where the host meets that pure element (body-centred cubic Mo; diamond) or, if that comes first, where the other element's vacancies cost nothing. Each method has its own limits, which are named as in r²SCAN. These are outer bounds, which ignore antisites, the host's other compounds and any that the guest would form. A relaxation volume is by how much the defect would swell the crystal at a fixed shape (which the bulk modulus also assumes), and directions are on the conventional cell's three axes.", "known_errors": "Against measurements, the main method's activation energies with equilibrium vacancies, taken at a pure element's chemical potential or midway between the two and not at these records' narrower limits, were 51% off on average (2.25 eV, and at worst 101% too high, for Mo in MoSi₂) for 10 cases in TiC, ZrC, NbC, NiAl, MoSi₂, TiSi₂, CoSi₂ and TiN, and 9 were too high. That misses our mark for the values. The other functionals erred alike. The cell's size and the search's limits explain a part. The rest, which wasn't tested, is probably that real samples are off stoichiometry, and diffuse by clusters of defects or along boundaries. So diffusion in a real film may be many decades faster. The barrier wasn't checked apart from the other terms. In tests, a final mesh 1.6 times as dense moved 9 barriers by 0.01 eV on average (0.4% of their size, and 0.03 eV at most), and 21 vacancies' formation energies by 0.03 eV on average (1.4% of their size, and 0.13 eV at most). Cells of twice the size moved 14 barriers by 0.09 eV on average (3.0% of their size, and 0.39 eV at most), and 12 vacancies' formation energies by 0.07 eV on average (2.3% of their size, and 0.29 eV at most). VASP in our DFT code's place moved 7 barriers by 0.01 eV on average (0.3% of their size, and 0.02 eV at most), and 4 vacancies' formation energies by 0.01 eV on average (0.3% of their size, and 0.02 eV at most). The search can miss a lower path or form. Of 53 routes that a test searched again, twice as hard and with other potentials, 4 ended with a saddle or a resting form over 0.1 eV lower, and 2 with one that much higher, by up to 23% of the barrier. Binding energies are less sure in proportion. The denser mesh moved 7 of them by 0.03 eV on average (9% of their size, and 0.06 eV at most), and the larger cells moved 10 by 0.04 eV (10%, and 0.14 eV at most).", "host": {"name": "Mo₂C", "structure": "anti-α-PbO₂ type", "space_group": "Pbcn (60)", "r²SCAN lattice constants, Å": [4.725, 6.052, 5.209], "r²SCAN bulk modulus, GPa": 308, "supercell": "144 sites, at least 12.05 Å from their images", "formation energy, eV per atom": {"r²SCAN": -0.17, "PBEsol": -0.2, "RPBE": -0.18, "optB86b-vdW": -0.19}, "r²SCAN mean Bader charges, e": {"Mo": 0.8, "C": -1.61}, "r²SCAN chemical potentials, in eV from the pure elements'": {"Mo-rich": {"Mo": 0.0, "C": -0.51}, "C-rich": {"Mo": -0.25, "C": 0.0}}}, "values": {"migration barrier, eV": {"r²SCAN": 3.67, "PBEsol": 3.81, "RPBE": 3.58, "optB86b-vdW": 3.69}, "vacancy's formation energy, eV": {"against pure Mo": {"r²SCAN": 2.52, "PBEsol": 2.93, "RPBE": 2.46, "optB86b-vdW": 2.77}, "Mo-rich": {"r²SCAN": 2.52, "PBEsol": 2.93, "RPBE": 2.46, "optB86b-vdW": 2.77}, "C-rich": {"r²SCAN": 2.27, "PBEsol": 2.63, "RPBE": 2.19, "optB86b-vdW": 2.49}}, "activation energy with equilibrium vacancies, eV": {"Mo-rich": {"r²SCAN": 4.89, "PBEsol": 5.49, "RPBE": 4.85, "optB86b-vdW": 5.21}, "C-rich": {"r²SCAN": 4.64, "PBEsol": 5.18, "RPBE": 4.57, "optB86b-vdW": 4.93}}, "binding energy of the lowest pair, eV": {"r²SCAN": 1.31, "PBEsol": 1.25, "RPBE": 1.19, "optB86b-vdW": 1.26}, "activation energy at a fixed concentration of vacancies, eV": {"r²SCAN": 2.37, "PBEsol": 2.56, "RPBE": 2.39, "optB86b-vdW": 2.43}, "r²SCAN binding energy of a pair 5.15 Å apart, partly with the quicker settings, eV": -0.01, "the path's highest hop that moves the guest": {"in which": "the guest moves 2.83 Å", "its top over the lowest pair, eV": {"r²SCAN": 2.83, "PBEsol": 2.81, "RPBE": 2.63, "optB86b-vdW": 2.79}}, "directions": "That barrier is for travel along [0 0 1] or any equivalent. A vacancy that goes further than 5.6 Å from the guest wasn't tried, and might open more directions at that barrier.", "migration barrier within the (0 1 0) plane or any equivalent (an upper bound), eV": {"r²SCAN": 3.75, "PBEsol": 3.86, "RPBE": 3.63, "optB86b-vdW": 3.75}, "migration barrier in all three dimensions (an upper bound), eV": {"r²SCAN": 3.9, "PBEsol": 3.98, "RPBE": 3.76, "optB86b-vdW": 3.88}, "agreement": "r²SCAN, PBEsol, RPBE and optB86b-vdW put the migration barrier from 3.58 to 3.81 eV, a spread of 6% of r²SCAN's value."}, "rates": {"about": "Each is log₁₀ of a rate in s⁻¹, as ν exp(−E/kT) with that functional's energy. ν is 3.9 THz, the frequency in a sine-shaped well of the limiting hop's r²SCAN height, length and mass. That leaves out the entropy and the number of equivalent hops, which can add two or more decades, and an error of 0.1 eV is 0.75 decades at 400 °C.", "one pair's passages over the highest saddle": {"100 °C": {"r²SCAN": -37.0, "PBEsol": -38.9, "RPBE": -35.7, "optB86b-vdW": -37.3}, "400 °C": {"r²SCAN": -14.9, "PBEsol": -15.9, "RPBE": -14.2, "optB86b-vdW": -15.1}, "800 °C": {"r²SCAN": -4.7, "PBEsol": -5.3, "RPBE": -4.2, "optB86b-vdW": -4.8}}}, "the lowest form, in r²SCAN": {"form": "The guest lies off the sites, 1.43 Å from the nearest. Empty sites: Mo (1.4 Å from the guest), Mo (1.4 Å from the guest).", "guest's nearest atoms' distances, Å": {"C": [2.56, 2.57, 2.7, 2.71, 2.71, 2.72], "Mo": [2.76, 2.76, 2.84, 2.84, 3.32, 3.32]}, "guest's Bader charge, e": 1.3, "guest's Bader volume, Å³": 11.4, "guest's moment, μB": 0.0, "relaxation volume, Å³": -0.5, "atoms around the guest (x y z from it, Å)": "C -0.06 2.23 1.27; C 0.04 -2.23 -1.27; C 2.26 0.71 -1.32; C -2.27 -0.71 1.31; C 2.28 -0.77 1.26; C -2.29 0.76 -1.27; Mo -1.22 0.80 2.34; Mo 1.21 -0.81 -2.35; Mo -1.34 2.48 -0.37; Mo 1.32 -2.49 0.36; Mo 1.18 -0.76 3.01; Mo -1.19 0.76 -3.01; Mo 1.23 2.28 -2.22; Mo -1.24 -2.29 2.22"}, "the highest saddle, in r²SCAN": {"on a hop in which": "an atom of Mo moves 2.82 Å", "that atom's nearest atoms' distances, Å": {"C": [2.06, 2.29, 2.38], "Mo": [2.44, 2.65]}, "guest's nearest atoms' distances, Å": {"C": [2.28, 2.29, 2.3], "Mo": [2.96]}, "guest's Bader charge, e": 1.23, "guest's Bader volume, Å³": 10.8, "guest's moment, μB": 0.0, "relaxation volume, Å³": 4.7, "atoms around the guest (x y z from it, Å)": "C -1.39 0.06 1.81; C 1.28 -1.58 -1.06; C -1.33 1.62 -0.97; Mo -1.28 -2.00 1.76; Mo 2.32 0.06 -1.88; Mo 2.43 -1.58 0.71; Mo 2.38 1.62 0.81; Mo -2.43 1.62 0.81; Mo -0.08 1.57 2.61; Mo -0.03 -1.51 -2.71; Mo 0.09 -3.10 -0.22; Mo -0.11 1.61 -2.68; Mo -0.12 3.14 -0.06; Mo -2.53 0.18 -1.88; C 0.96 -2.81 1.67"}, "path": {"about": "Energies here are r²SCAN's with the quicker settings, over form A, which is the lowest with the final ones. These hops can be repeated without end, and each round advances the guest by 5.21 Å along [0 0 1] on average.", "forms": {"A": {"energy, eV": 0.0, "form": "The guest lies off the sites, 1.43 Å from the nearest. Empty sites: Mo (1.4 Å from the guest), Mo (1.4 Å from the guest)."}, "B": {"energy, eV": 1.16, "form": "The guest is on a site of Mo, 0.31 Å from its centre. Empty site: Mo (2.7 Å from the guest)."}, "C": {"energy, eV": 1.24, "form": "The guest is on a site of Mo, 0.18 Å from its centre. Empty site: Mo (2.8 Å from the guest)."}, "D": {"energy, eV": 1.37, "form": "The guest is on a site of Mo, 0.12 Å from its centre. Empty site: Mo (4.8 Å from the guest)."}, "E": {"energy, eV": 1.47, "form": "The guest is on a site of Mo, 0.06 Å from its centre. Empty site: Mo (3.0 Å from the guest)."}, "F": {"energy, eV": 1.34, "form": "The guest is on a site of Mo, 0.17 Å from its centre. Empty site: Mo (2.9 Å from the guest)."}, "G": {"energy, eV": 1.43, "form": "The guest is on a site of Mo, 0.11 Å from its centre. Empty site: Mo (2.9 Å from the guest)."}, "H": {"energy, eV": 1.16, "form": "The guest is on a site of Mo, 0.33 Å from its centre. Empty site: Mo (2.6 Å from the guest)."}}, "hops": [{"from": "B", "to": "C", "in which": "the guest moves 2.51 Å", "top, eV": 1.81}, {"from": "C", "to": "D", "in which": "an atom of Mo moves 2.89 Å", "top, eV": 3.61}, {"from": "D", "to": "E", "in which": "an atom of Mo moves 2.79 Å", "top, eV": 3.61}, {"from": "E", "to": "E", "in which": "the guest moves 2.97 Å", "top, eV": 2.32}, {"from": "E", "to": "D", "in which": "an atom of Mo moves 2.79 Å", "top, eV": 3.61}, {"from": "D", "to": "C", "in which": "an atom of Mo moves 2.89 Å", "top, eV": 3.61}, {"from": "C", "to": "F", "in which": "an atom of Mo moves 2.82 Å", "top, eV": 3.62}, {"from": "F", "to": "G", "in which": "the guest moves 2.83 Å", "top, eV": 2.79}, {"from": "G", "to": "H", "in which": "an atom of Mo moves 2.95 Å", "top, eV": 3.55}, {"from": "H", "to": "H", "in which": "the guest moves 2.34 Å", "top, eV": 1.91}, {"from": "H", "to": "G", "in which": "an atom of Mo moves 2.95 Å", "top, eV": 3.55}, {"from": "G", "to": "F", "in which": "the guest moves 2.83 Å", "top, eV": 2.79}, {"from": "F", "to": "C", "in which": "an atom of Mo moves 2.82 Å", "top, eV": 3.62}, {"from": "C", "to": "B", "in which": "the guest moves 2.51 Å", "top, eV": 1.81}]}, "run_times": ["r²SCAN relaxation of the perfect supercell, in our DFT code (144 atoms): 133 s on 16 vCPUs (AMD EPYC).", "r²SCAN single points at the full cutoff, on the fine mesh with a search for lower electronic states, and on the coarse mesh, in our DFT code, 2 runs (143 to 144 atoms): 696 to 727 s each on 32 vCPUs (AMD EPYC).", "single points in PBEsol, RPBE, optB86b-vdW, in our DFT code, 2 runs (143 to 144 atoms): 348 to 395 s each on 8 vCPUs (AMD EPYC).", "relaxations of a reference crystal or molecule in each functional, in our DFT code, 8 runs (1 to 12 atoms): 5 to 66 s each on 8 vCPUs (AMD EPYC, Intel Xeon, Intel Xeon 6975P-C).", "a search for forms and paths with the learned potential PET-OMat-S 1.0, which only proposes structures (143 atoms): 1,036 s on 8 vCPUs (Intel Xeon).", "a stretch of the search for the lowest path, which is many r²SCAN relaxations and elastic bands, in our DFT code (143 atoms): 709 s on one H100.", "r²SCAN single points at the full cutoff, on the fine mesh with a search for lower electronic states, and on the coarse mesh, in our DFT code, 12 runs (143 to 144 atoms): 42 to 81 s each on one H100.", "single points in PBEsol, RPBE, optB86b-vdW, in our DFT code, 2 runs (143 to 144 atoms): 12 to 78 s each on one H100.", "a search for single sites' forms with the learned potential PET-OMat-S 1.0, which only proposes structures, 2 runs (143 to 144 atoms): 46 to 343 s each on 4 vCPUs (Intel Xeon).", "r²SCAN relaxations of one site, in our DFT code, 2 runs (143 to 144 atoms): 183 to 1,645 s each on 8 vCPUs (AMD EPYC, AMD EPYC 9755)."]}